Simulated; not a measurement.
{"formula": "Ba5SrLa2Fe4O15", "space_group": "Cc", "property": "refractive index and optical absorption", "method": {"name": "r²SCAN+U by independent particles, moved to HSE06's gap, without excitons, local fields, phonons or spin–orbit coupling", "program": "dft", "known_error": "We have no test on magnets, and in our tests on 54 other crystals with direct gaps over 1.2 eV, it missed the refractive index measured below the gap by 3% on average."}, "notes": ["In a magnet one shift for all transitions is crude, and those within an ion's own shell, which colour many such crystals, are missing. r²SCAN+U misplaces the f levels of La, so the transitions from or to them are unreliable.", "The onsets share the error of HSE06's gap. In our tests on 44 magnetic insulators of 3d metals, HSE06 missed the measured gap, mostly an edge of absorption, by 0.7 eV on average, and was usually too wide.", "Coordinates of k are in the reciprocal axes of the conventional cell.", "The remaining notes are on the crystal's structure and ground state.", "In our tests on oxides, the gap in r²SCAN with a U missed measured ones by 0.5 eV on average, and was about as often too wide as too narrow.", "r²SCAN+U can choose the wrong magnetic order, or give one to a crystal that really has none."], "caution": "The crystal's structure or ground state is in some doubt; see the notes after the results.", "structure": {"cell": {"a": 11.837, "b": 20.487, "c": 7.054, "beta": 90.23}, "sites": [["Ba", "4a", 0, -0.0003, 0], ["Ba", "4a", 0.0066, 0.175, 0.1577], ["Ba", "4a", 0.0013, 0.3317, 0.4718], ["Ba", "4a", 0.2381, 0.4131, 0.1638], ["Ba", "4a", 0.2568, 0.0914, 0.6551], ["Sr", "4a", 0.2854, 0.2411, 0.3252], ["La", "4a", 0.2207, 0.2635, 0.8238], ["La", "4a", 0.4947, 0.0215, 0.3269], ["Fe", "4a", 0.2313, 0.4143, 0.6601], ["Fe", "4a", 0.2654, 0.0916, 0.1546], ["Fe", "4a", 0.4986, 0.1672, 0.5142], ["Fe", "4a", 0.5022, 0.3212, 0.1586], ["O", "4a", 0.0032, 0.251, 0.8314], ["O", "4a", 0.1231, 0.2938, 0.1554], ["O", "4a", 0.126, 0.3776, 0.836], ["O", "4a", 0.1324, 0.2019, 0.527], ["O", "4a", 0.1269, 0.4654, 0.5225], ["O", "4a", 0.136, 0.0591, 0.2661], ["O", "4a", 0.2368, 0.1662, 0.0089], ["O", "4a", 0.2766, 0.3399, 0.53], ["O", "4a", 0.3437, 0.4648, 0.7671], ["O", "4a", 0.3534, 0.0302, 0.0221], ["O", "4a", 0.3714, 0.309, 0.0111], ["O", "4a", 0.3755, 0.1233, 0.3309], ["O", "4a", 0.3785, 0.2077, 0.6652], ["O", "4a", 0.5148, 0.4027, 0.2694], ["O", "4a", 0.4973, 0.0832, 0.6599]], "relaxed_in": "r²SCAN+U (U = 2.5 eV on Fe)", "starting_structure": "a calculated one from the Materials Project"}, "values": {"refractive_index_at_long_wavelengths": 2.0, "electronic_permittivity": 4.0, "refractive_index_at_589_nm": 2.05, "refractive_index_at_589_nm_by_polarisation": {"along c": 2.03, "along a": 2.06, "along b": 2.06}, "birefringence_at_long_wavelengths": 0.028, "birefringence_at_589_nm": 0.033, "abbe_number": 27, "onset_of_direct_absorption_at_1_per_μm_eV": 4.07, "onset_above_band_gap_eV": 0.18, "onset_of_direct_absorption_at_10_per_μm_eV": 4.88, "direct_absorption_at_589_nm_per_μm": 0, "efficiency_of_an_ideal_solar_cell_0.5_μm_thick_by_direct_absorption_percent": 0.0}, "ground_state": {"method": "r²SCAN+U", "program": "dft", "energy_above_hull_meV_per_atom": 0, "magnetic_order": "ferrimagnetic", "kind_of_order_is_decided_in_this_method": false}, "notes_on_the_results": {"notes": ["Every transition is moved up by 1.07 eV, which makes the least direct gap 3.96 eV, as in HSE06. The band gap in HSE06 is 3.89 eV, and without a phonon or the flip of a spin nothing is absorbed between the two.", "The transition across r²SCAN+U's least direct gap, at the zone-boundary point k = (0, 1, 0), is forbidden or nearly so: its Kane energy 2|p|²/m is under 0.01 eV. The first transition at that point whose mean Kane energy is 1 eV or more lies 1.18 eV higher.", "The polarisations' onsets lie close together: their spread, from where one reaches 1 per μm to where all do, is 0.05 eV.", "Up to 11 eV, the mean ε₂, smoothed by 0.1 eV, has peaks of 0.72 at 4.3 eV, 3.8 at 5.6 eV and 4.4 at 9.4 eV.", "The remaining notes are on the crystal's structure and ground state.", "The magnetic order is undecided, since the lowest states are too close to rank with confidence.", "The gap depends on the order: in r²SCAN+U and on the same k-points, another state, with opposed spins and no net moment, has a gap that is 0.14 eV wider."]}, "run_times": {"this_property": ["HSE06 single point with band energies (54 atoms, 9 k-points, bands at 5 k-points, spin-polarised): 2.1 min on 32 vCPUs (AMD EPYC).", "r²SCAN+U single point with independent-particle optics (54 atoms, 48 k-points, 12-point k-mesh for the optics, 569 bands, k·p interpolation between the k-points, spin-polarised): 5.8 min on 16 vCPUs (AMD EPYC).", "r²SCAN+U single point with independent-particle optics (54 atoms, 48 k-points, 1 k-point for the optics, 236 empty bands, spin-polarised): 10 min on 16 vCPUs (AMD EPYC).", "Together these used 5.4 vCPU-hours."]}}